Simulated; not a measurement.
{"formula": "ZrTiO4", "space_group": "I4_1md", "property": "band gap", "method": {"name": "HSE06, without phonons or spin–orbit coupling, but for the values that name the coupling", "program": "dft", "known_error": "In our tests on 25 oxides of early transition metals to which it gave 2 to 4 eV, HSE06 missed the measured gap, mostly an edge of absorption, by 0.4 eV on average, and was usually too wide."}, "notes": ["Coordinates of k are in the reciprocal axes of the conventional cell."], "values": {"band_gap_eV": 3.91, "gap_type": "indirect", "valence_top_at": "Γ", "conduction_bottom_at": "zone-boundary point k = (0.5, 0.5, 0)", "least_direct_gap_eV": 4.1, "least_direct_gap_at": "Γ", "band_gap_with_spin_orbit_eV": 3.9}, "measured": ["Measured on ZrTiO4 (alloy, Pbcn): band gap 3.65 eV (diffuse reflectance at room temperature)."], "structure": {"cell": {"a": 6.696, "c": 6.219}, "sites": [["Zr", "4a", 0, 0, 0], ["Ti", "4a", 0, 0, 0.4996], ["O", "8b", 0, 0.1915, 0.2669], ["O", "8b", 0, 0.1964, 0.7361]], "relaxed_in": "r²SCAN", "starting_structure": "a calculated one from the Alexandria database"}, "ground_state": {"method": "r²SCAN", "program": "dft", "energy_above_hull_meV_per_atom": 63, "band_gap_eV": 2.75, "magnetic_order": "none"}, "notes_on_the_results": {"notes": ["The gap with spin–orbit coupling is HSE06's, less the 0.01 eV that the coupling takes from the gap in r²SCAN on this structure.", "The remaining notes are on the crystal's structure and ground state.", "Another structure of this formula, one from Alexandria in space group P2/c, lies 59 meV per atom below the crystal."]}, "run_times": {"this_property": ["HSE06 single point (12 atoms, 4×4×4 k-mesh): 12 s on 16 vCPUs (AMD EPYC).", "r²SCAN+SOC single point with band energies (12 atoms, 4×4×4 k-mesh, with a search for the band edges over many further k-points): 17 s on 16 vCPUs (AMD EPYC).", "Together these used 7.7 vCPU-minutes.", "Of these, the runs added for a study of the band edges with spin–orbit coupling (methods run: r²SCAN+SOC) used 4.5 vCPU-minutes.", "A calculation may also rest on runs that weren't added for it."]}}